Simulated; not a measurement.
{"material": "amorphous La₉₃Ti₇ oxide", "family": "amorphous high-κ oxides", "design": {"base": "La", "second": "Ti", "second_percent": 7, "third": null, "third_percent": 0, "fourth": null, "fourth_percent": 0, "nitrogen": 0}, "nominal_atomic_percent": {"La": 36.69, "O": 60.55, "Ti": 2.76}, "method": "The learned potential PET-MAD-S 1.6 cooled 6 melts of about 99 atoms (starting temperature 3500 to 4000 K) at 77 to 750 K/ps, with its pressure corrected to DFT's, to 45% of their starting temperature, and then to 300 K in a few ps. r²SCAN+rVV10 then relaxed each glass's atoms and volume at 0 K. Springs kept the hot anions from pairing. So fast a quench leaves more disorder than a real glass has, and the composition may really crystallise or unmix. VASP then calculated the cells in r²SCAN+rVV10 at one k-point, without spin. A cell counts as relaxed if no force is over 0.15 eV/Å. A learned potential proposes how the ions follow a strain or a field, and directions in which it slides are pinned. That can leave one cell's modulus a fifth too high. The moduli are Voigt's averages, an upper bound. Neighbours are counted within 1.32 times the cation's usual distance to its three nearest anions, and their means are over the cations. The mean bond length averages each kind of bond's median. The formation energy is from the elements' crystals and molecules, whose runs had their own cutoff and k-meshes, with no correction. The electrons' responses are plain r²SCAN's. The spectrum is of independent electrons on a finer mesh, with the empty bands raised by HSE06's shift. Tauc's line is fitted where α is 30,000 to 200,000 per cm, and no gap is given where it ends well below the cells' lowest transitions. The index is at 633 nm, from ε∞ in a finite field, with that spectrum's dispersion.", "check_against_measurements": {"summary": "Against measurements on dense films and bulk glasses of oxides and oxynitrides, this method's mean error, and its root-mean-square error in a change, were: density 1% low and 5% (45 cases); Young's modulus 18% low and 21% (29 cases); index 1% high and 3% (34 cases); dielectric constant κ 3% low and 37% (76 cases); Tauc gap 13% low and 23% (31 cases, and 1 with no value). Over amorphous materials of all sorts, they were 1% high and 2% for 50 bond lengths, and 1% high and 13% for 53 coordination numbers. No formation energy or thermal conductivity was compared.", "properties": {"density": {"bar": "met", "least_change_taken_as_resolved": "12%"}, "Young's modulus": {"bar": "missed, with an error in a change of 21% (23% among films), against a bar of 11% and 64% for predicting no change", "least_change_taken_as_resolved": "26%"}, "refractive index": {"bar": "missed, with an error in a change of 4.1% among films, against a bar of 3.5% and 19% for predicting no change", "least_change_taken_as_resolved": "7%"}, "dielectric constant κ": {"bar": "missed, with an error in a change of 37% (45% among films), against a bar of 15% and 90% for predicting no change", "least_change_taken_as_resolved": "57%"}, "Tauc gap": {"bar": "missed, with an error in a change of 23%, against a bar of 9% and 39% for predicting no change", "least_change_taken_as_resolved": "26%"}, "mean bond length": {"bar": "missed, with an error in a change of 2.7% among films, against a bar of 2% and 22% for predicting no change", "least_change_taken_as_resolved": "4%"}, "mean coordination number": {"bar": "missed, with an error in a change of 13% (15% among films), against a bar of 10% and 69% for predicting no change", "least_change_taken_as_resolved": "17%"}}}, "known_limit": "In the comparison with measurements, five of nine films with much La or Zr had a calculated κ of 1.6 to 1.8 times the measured one, though two of LaLuO₃ had a third too little. So a rise in κ that comes from adding either may not be real.", "density_g_per_cm3": {"mean": 6.032, "standard_error": 0.033, "cells": 6}, "youngs_modulus_gpa": {"mean": 72.794, "standard_error": 1.943, "cells": 6}, "refractive_index": {"mean": 2.076, "standard_error": 0.004, "cells": 4}, "static_dielectric_constant": {"mean": 24.648, "standard_error": 0.579, "cells": 4}, "tauc_gap_ev": {"mean": 4.774, "standard_error": 0.073, "cells": 4}, "mean_coordination": {"mean": 6.2, "standard_error": 0.024, "cells": 6}, "mean_bond_length_angstrom": {"mean": 2.414, "standard_error": 0.002, "cells": 6}, "formation_energy_ev_per_atom": {"mean": -3.641, "standard_error": 0.004, "cells": 6}, "reuss_lower_bound_on_youngs_modulus_gpa": 63.114, "neighbours": {"La": {"O": {"number": 6.321, "median_distance_angstrom": 2.446}}, "O": {"La": {"number": 3.817, "median_distance_angstrom": 2.446}, "Ti": {"number": 0.219, "median_distance_angstrom": 1.852}}, "Ti": {"O": {"number": 4.647, "median_distance_angstrom": 1.852}}}, "spectrum": {"note": "Near and below the gap it includes the defect states that so fast a quench leaves.", "photon_energy_ev": [3.8, 4.3, 4.8, 5.3, 5.8, 6.3, 6.8, 7.3, 7.8], "epsilon_2": [0.0, 0.0, 0.025, 0.376, 1.236, 2.514, 4.3, 5.475, 5.247]}, "notes_on_the_results": {"remarks": ["2 of the 6 melts showed Bragg peaks at first, and ended amorphous only when cooled again, faster.", "HSE06's highest filled and lowest empty levels at Γ, which may be a defect's, lie 4.68, 4.71, 4.68, 4.61 eV apart in the cells. It puts the six levels on each side of the gap 1.11 eV further apart, on average, than r²SCAN does.", "Tauc's line is fitted to the cells' mean r²SCAN spectrum of independent electrons, raised by that much, where α is 30,000 to 200,000 cm⁻¹. α first reaches 10,000 cm⁻¹ at 5.05 eV and 100,000 cm⁻¹ at 5.65 eV.", "The cells' own indices are 2.078, 2.085, 2.072, 2.069, and those cells' mean density is 6.004 g/cm³."]}, "run_times": ["melt and quench on the learned potential PET-MAD-S 1.6 (with VASP's single points, to correct its pressure), 6 runs (99 to 101 atoms): 8,314 to 14,111 s each on 4 vCPUs (AMD EPYC).", "r²SCAN+rVV10 relaxation in VASP, 6 runs (99 to 101 atoms): 585 to 9,013 s each on 16 vCPUs (AMD EPYC, Intel Xeon).", "r²SCAN response to a field in VASP, 4 runs (99 to 101 atoms): 2,275 to 4,674 s each on 16 vCPUs (AMD EPYC, Intel Xeon).", "r²SCAN+rVV10 force constants in VASP, 4 runs (99 to 101 atoms): 1,679 to 2,341 s each on 16 vCPUs (AMD EPYC).", "r²SCAN+rVV10 elastic constants in VASP, 6 runs (99 to 101 atoms): 2,365 to 4,185 s each on 16 vCPUs (AMD EPYC).", "HSE06 levels in VASP, 4 runs (99 to 101 atoms): 507 to 935 s each on 16 vCPUs (AMD EPYC).", "r²SCAN optical spectrum in VASP, 4 runs (99 to 101 atoms): 2,121 to 4,145 s each on 16 vCPUs (AMD EPYC, Intel Xeon)."]}